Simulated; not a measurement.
{"formula": "OsO3F2", "space_group": "P2_1/c", "property": "dielectric response", "method": {"name": "r²SCAN perturbation theory for the field, and r²SCAN+rVV10 finite displacements for the vibrations, at 0 K", "program": "dft", "known_error": "In our tests against measurements, in r²SCAN, electronic permittivities under 5, in transition metals' compounds, were typically 10% off (4 crystals), and static ones under 20 were 4% off (85, mostly measured at room temperature)."}, "notes": ["The indices and the reflectance, at normal incidence, hold well below the gap and above the vibrations, and the polarisability is by Clausius and Mossotti's relation. A single permittivity is a mean over directions, and the single index and the reflectance follow from the mean electronic permittivity. The principal indices are listed lowest first, and the birefringence is their spread.", "Tensors have x along a and y in the plane of a and b, and a Born tensor is that of the atom at its site's listed position, with a row for each direction of the field. An element's sites are numbered in the structure's order.", "The listed frequencies are harmonic, at Γ and transverse, with each degenerate set given once. Stability away from Γ wasn't calculated.", "The values leave out spin–orbit coupling.", "The remaining notes are on the crystal's structure and ground state.", "The gap in r²SCAN+rVV10 is typically 20 to 30% too narrow, by our tests."], "values": {"static_permittivity": 6.6, "electronic_permittivity": 3.26, "ionic_permittivity": 3.34, "refractive_index": 1.81, "principal_refractive_indices": [1.731, 1.816, 1.867], "birefringence": 0.136, "reflectance_below_the_gap": 0.082, "electronic_polarisability_Å3_per_formula_unit": 7.82, "static_permittivity_tensor": [[3.68, 0, 0.15], [0, 10.5, 0], [0.15, 0, 5.64]], "electronic_permittivity_tensor": [[3.03, 0, -0.09], [0, 3.49, 0], [-0.09, 0, 3.27]], "born_charges_e": [{"site": "Os", "mean": 4.45, "tensor": [[3.79, -0.09, -0.14], [-0.16, 5.08, 0.35], [-0.14, -0.28, 4.47]]}, {"site": "O1", "mean": -0.74, "tensor": [[-0.25, -0.07, 0.12], [-0.13, -0.76, 0.7], [0.14, 0.64, -1.21]]}, {"site": "O2", "mean": -0.77, "tensor": [[-0.42, -0.46, -0.11], [-0.39, -1.56, -0.25], [-0.17, -0.39, -0.32]]}, {"site": "O3", "mean": -0.7, "tensor": [[-0.85, 0.4, 0.47], [0.41, -0.52, -0.32], [0.47, -0.36, -0.72]]}, {"site": "F1", "mean": -1.32, "tensor": [[-0.76, -0.51, -0.54], [-0.64, -1.63, -1.0], [-0.59, -0.94, -1.57]]}, {"site": "F2", "mean": -0.92, "tensor": [[-1.52, 0.36, 0.2], [0.46, -0.6, -0.05], [0.3, -0.13, -0.65]]}], "infrared_active_frequencies_cm-1": [53, 88, 88, 106, 137, 146, 153, 160, 183, 207, 222, 254, 270, 282, 311, 332, 358, 391, 394, 398, 408, 413, 415, 444, 469, 613, 628, 993, 994, 999, 1011, 1027, 1032], "permittivity_that_each_adds": [0.03, 0.45, 0.0, 0.19, 0.13, 0.94, 0.3, 0.04, 0.03, 0.23, 0.17, 0.03, 0.03, 0.13, 0.04, 0.03, 0.03, 0.03, 0.0, 0.01, 0.0, 0.0, 0.02, 0.06, 0.14, 0.01, 0.11, 0.07, 0.06, 0.0, 0.0, 0.01, 0.0], "other_optical_frequencies_cm-1": [38, 48, 54, 72, 97, 100, 129, 142, 156, 168, 175, 184, 216, 231, 253, 281, 299, 320, 335, 363, 400, 400, 404, 409, 412, 419, 443, 498, 611, 624, 996, 1002, 1007, 1013, 1029, 1029], "highest_polar_longitudinal_frequency_cm-1": 1035}, "structure": {"cell": {"a": 5.323, "b": 4.856, "c": 11.942, "beta": 98.97}, "sites": [["Os", "4e", 0.1982, 0.2219, 0.3664], ["O", "4e", 0.2453, 0.096, 0.9878], ["O", "4e", 0.3401, 0.581, 0.9044], ["O", "4e", 0.4033, 0.1305, 0.7903], ["F", "4e", 0.0481, 0.043, 0.2082], ["F", "4e", 0.1305, 0.6069, 0.1134]], "relaxed_in": "r²SCAN+rVV10", "starting_structure": "a calculated one from the Materials Project"}, "ground_state": {"method": "r²SCAN+rVV10", "program": "dft", "energy_above_hull_meV_per_atom": 0, "magnetic_order": "none"}, "notes_on_the_results": {"notes": ["Of the 3.34 that the ions add to the mean permittivity, 0.94 comes from the vibration at 146 cm⁻¹ (kinetic energy 70% O and 21% F), 0.45 from that at 88 cm⁻¹ (51% F, 29% Os and 21% O) and 0.30 from that at 153 cm⁻¹ (45% Os, 33% O and 22% F). The polar vibrations' mean frequency, weighted by what each adds and taken over inverse squares, is 146 cm⁻¹. That leaves out those under 88 cm⁻¹, which together add only 0.03.", "The lowest optical vibration's kinetic energy is 70% Os, 18% O and 12% F, and the highest one's 96% O.", "The structure's symmetry forbids piezoelectricity."]}, "run_times": {"this_property": ["r²SCAN+rVV10 finite-difference Γ-point phonons with their ground state (24 atoms, 50 k-points): 2.5 min on 16 vCPUs (Intel Xeon).", "r²SCAN DFPT permittivity and Born charges with their ground state (24 atoms, 50 k-points, further k-points of its own for the field's response): 25 s on 16 vCPUs (AMD EPYC).", "Together these used 47 vCPU-minutes."]}}